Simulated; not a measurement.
{"formula": "Hf2N", "space_group": "Pnnm", "property": "band gap", "method": {"name": "HSE06, without phonons or spin–orbit coupling", "program": "dft", "known_error": "In our tests HSE06 closed several narrow gaps, of up to 0.3 eV, and an optical one of 0.75 eV. A zero can also be false where the real crystal has a lower symmetry."}, "notes": ["The calculation keeps the crystal's symmetry, so it could miss a gap that needs orbitals or charges to order, or atoms to pair."], "structure": {"cell": {"a": 5.185, "b": 5.489, "c": 3.229}, "sites": [["Hf", "4g", 0.2689, 0.3227, 0], ["N", "2a", 0, 0, 0]], "relaxed_in": "r²SCAN", "starting_structure": "a calculated one from the Open Quantum Materials Database"}, "values": {"band_gap_eV": 0.0}, "ground_state": {"method": "r²SCAN", "program": "dft", "energy_above_hull_meV_per_atom": 5, "band_gap_eV": 0.0, "band_gap_with_spin_orbit_eV": 0.0, "magnetic_order": "none"}, "run_times": {"this_property": ["HSE06 single point with band energies (6 atoms, 250 k-points, bands at 11 k-points): 3.3 min on 16 vCPUs (AMD EPYC)."]}}